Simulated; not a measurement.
{"formula": "Ti5Ga4", "space_group": "P6_3/mcm", "property": "surface energy and work function", "of": {"face": "(1 0 -1 1)", "terminations": ["Ga, with Ti at 0.13 Å and Ga at 0.55 Å beneath it as cut", "Ti, with Ga at 0.42 Å beneath it as cut"]}, "method": {"name": "r²SCAN on a slab", "program": "dft", "known_error": "In our r²SCAN tests on four faces of Fe and Ni, work functions were 0.25 to 1.0 eV too low, and Fe's mean surface energy matched measurement; other magnets' are untested."}, "notes": ["The slab was started in the crystal's magnetic order, and no other was tried at the face.", "The surface stress is rough: in our test on one face of a metal, it went from 0.8 to 1.9 N/m with the mesh and the thickness.", "The moments are sizes, for each element's outermost atoms, however deep those lie. Each is within a sphere whose radius is about 0.4 of its atom's shortest bond, so a change in that bond at the face changes the value by that alone.", "The cut breaks 30.9 Ti–Ga (2.58 to 2.82 Å), 20.6 Ti–Ti (2.71 to 3.49 Å) and 1.5 Ga–Ga (2.71 Å) bonds per nm², for the two new faces together.", "The slab's two sides differ, so its energy and stress are their means, and any pair of numbers is in the order of the terminations.", "The slab is bare and stoichiometric. A learned potential (PET-OMat) chose its cut and starting positions, from which r²SCAN relaxed it, with its middle held. A reconstruction may have been missed, and no other thickness was tried.", "The remaining notes are on the crystal's structure and ground state.", "r²SCAN can give a metal moments that are too large, or that the real one lacks, and can choose the wrong order."], "caution": "Some of these results are doubtful; see the notes after them.", "values": {"mean_surface_energy_J_per_m2": 1.78, "work_function_eV": [4.2, 3.88], "mean_tensile_surface_stress_averaged_over_directions_N_per_m": 1.9, "outer_atoms_move_out_from_slab_middle_A": [{"Ga": 0.13}, {"Ti": -0.41}], "moment_within_spheres_of_topmost_atoms_μB": [{"Ti": 0.98}, {"Ti": 1.23}], "their_moment_within_spheres_in_the_crystal_μB": [{"Ti": 0.16}, {"Ti": 0.16}]}, "structure": {"cell": {"a": 7.831, "c": 5.423}, "sites": [["Ti", "4d", "1/3", "2/3", 0], ["Ti", "6g", 0.2807, 0, 0.25], ["Ga", "2b", 0, 0, 0], ["Ga", "6g", 0.6196, 0, 0.25]], "relaxed_in": "r²SCAN", "starting_structure": "a measured one from the Crystallography Open Database", "slab": {"atoms": 54, "thickness_A": 12.7, "surface_cell": {"a": 7.83, "b": 9.53, "gamma": 65.7}}}, "ground_state": {"method": "r²SCAN", "program": "dft", "energy_above_hull_meV_per_atom": 18, "magnetic_order": "ferromagnetic", "kind_of_order_is_decided_in_this_method": false}, "notes_on_the_results": {"notes": ["Those differ slightly, which adds to the error of any difference between the runs, and can by itself fail a check.", "Relaxing moves Ga atoms by up to 1.1 Å, so the values are of a face that has rearranged, and may no longer end as it was cut.", "Another cut of this face gives 1.86 J/m², as the mean of its two sides.", "The remaining notes are on the crystal's structure and ground state.", "The magnetic order is undecided, since the lowest states are too close to rank with confidence."]}, "run_times": {"this_property": ["The learned potential PET-OMat, first guess at the structure, which DFT may not use (18 atoms): 11 s on 4 vCPUs (Intel Xeon).", "The learned potential PET-OMat, screening and relaxations of candidate slabs, 4 runs: from 46 s (at most 96 atoms, 1 face) to 4.2 min (at most 96 atoms, 11 faces) on 16 vCPUs (AMD EPYC), summing to 7.1 min.", "r²SCAN relaxation in a fixed cell (36 atoms, 35 k-points, spin-polarised, cell with vacuum, 4 steps): 13 min on 16 vCPUs (AMD EPYC).", "r²SCAN single point, 10 runs (spin-polarised): from 20 s (18 atoms, 588 k-points) to 8.2 min (54 atoms, 42 k-points, cell with vacuum) on 16 vCPUs (AMD EPYC), summing to 33 min.", "r²SCAN relaxation in a fixed cell, 5 runs (spin-polarised, cell with vacuum): from 94 s (36 atoms, 25 k-points, 6 steps) to 9.6 min (54 atoms, 20 k-points, 7 steps) on 16 vCPUs (AMD EPYC), summing to 29 min.", "Together these used 22 vCPU-hours.", "These runs were for 6 cuts of its faces together."]}}